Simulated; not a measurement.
{"formula": "Zr10Si7", "space_group": "P-31m", "property": "surface energy and work function", "of": {"face": "(1 0 -1 0)", "termination": "2 Si, with 2 Zr at 0.39 Å beneath it as cut"}, "method": {"name": "r²SCAN on a slab", "program": "dft", "known_error": "In our r²SCAN tests, work functions were 0.2 eV too low on average and up to 0.7 (37 faces of 16 crystals), and five elements' mean surface energies within 21% of measurement; compounds' are untested."}, "notes": ["The surface stress is rough: in our test on one face of a metal, it went from 0.8 to 1.9 N/m with the mesh and the thickness.", "The cut breaks 26.1 Zr–Si (2.81 to 2.89 Å) and 17.4 Zr–Zr (3.32 to 3.36 Å) bonds per nm², for the two new faces together.", "The slab is bare and stoichiometric. A learned potential (PET-OMat) chose its cut and starting positions, from which r²SCAN relaxed it. A reconstruction may have been missed, and no other thickness was tried."], "structure": {"cell": {"a": 8.102, "c": 5.665}, "sites": [["Zr", "2c", "1/3", "2/3", 0], ["Zr", "2d", "1/3", "2/3", 0.5], ["Zr", "6k", 0.2639, 0, 0.2581], ["Si", "1a", 0, 0, 0], ["Si", "6k", 0.3893, 0, 0.7533]], "relaxed_in": "r²SCAN", "starting_structure": "a guess, made by putting other elements into another crystal's structure, and relaxing or resizing it with learned potentials", "slab": {"atoms": 34, "thickness_A": 14.0, "surface_cell": {"a": 5.67, "b": 8.1, "gamma": 90.0}}}, "values": {"surface_energy_J_per_m2": 1.89, "work_function_eV": 4.43, "tensile_surface_stress_averaged_over_directions_N_per_m": 2.8, "outer_atoms_move_out_from_slab_middle_A": {"Si": -0.06}}, "ground_state": {"method": "r²SCAN", "program": "dft", "energy_above_hull_meV_per_atom": 77, "magnetic_order": "none"}, "run_times": {"this_property": ["The learned potential PET-OMat, first guess at the structure, which DFT may not use (17 atoms): 7 s on 4 vCPUs (Intel Xeon).", "The learned potential PET-OMat, screening and relaxations of candidate slabs, 3 runs (at most 112 atoms): from 60 s (1 face) to 2.4 min (13 faces) on 16 vCPUs, summing to 4.9 min.", "r²SCAN relaxation in a fixed cell, 4 runs (cell with vacuum): from 16 s (34 atoms, 25 k-points, 5 steps) to 2.0 min (51 atoms, 20 k-points, 6 steps) on 16 vCPUs, summing to 4.5 min.", "r²SCAN single point, 8 runs: from 17 s (17 atoms, 588 k-points) to 2.4 min (68 atoms, 28 k-points, cell with vacuum) on 16 vCPUs (Intel Xeon), summing to 10 min.", "Together these used 5.2 vCPU-hours.", "These runs were for 4 cuts of its faces together."]}}